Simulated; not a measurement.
{"formula": "Hf3Zr3MnBi2", "space_group": "P-62m", "property": "orbital make-up of the electronic states", "method": {"name": "r²SCAN, with Löwdin's projections of the states", "program": "our DFT code", "known_error": "In our tests on 61 crystals, our DFT code and VASP agreed within 0.05 eV on a centre and 1 point on a share nine times in ten, but another choice of orbitals often changes a share by 10 to 60% of itself, and typically moves a centre by 0.1 eV, or by 0.3 for an early metal's d and 0.7 for a metal's p."}, "notes": ["Our DFT code projects the states on free atoms' orbitals, made orthogonal by Löwdin's method, and our own script averages over energy, so counts and shares are approximate.", "A shell's centre is the mean energy of the middle 80% of its filled states, over all its element's atoms, and its marks are the means around their 10% and 90% points. Its count includes its share of the bonds, so a formally empty shell has one too.", "Energies are from the Fermi level, and states are counted down to −12 eV, or −17 for Hf 5d, Zr 4d, Bi 6s and Bi 6p. A shell may have gaps between its marks, so its centre is a mean and needn't be a level. Weight in a distant band can pull a mark far out, and the centre too.", "Densities of states are of both spins, and are converged to about 5%, except beside narrow peaks and in dips. Those at the Fermi level are averaged over about 0.1 eV, so beside a steep edge they take in its tail.", "The rest of the states lies in shells that aren't named, such as most elements' outer s, or in no orbital, as between the atoms. Most metals' empty p shells aren't projected on, so their neighbours' counts and shares take in part of that weight.", "These states are calculated without spin–orbit coupling, which would split Bi 6p and Hf 5d.", "The remaining notes are on the crystal's structure and ground state.", "r²SCAN can give a metal moments that are too large, or that the real one lacks, and can choose the wrong order."], "caution": "The crystal's structure or ground state is in some doubt; see the notes after the results.", "structure": {"cell": {"a": 7.853, "c": 3.741}, "sites": [["Hf", "3f", 0.3869, 0, 0], ["Zr", "3g", 0.7592, 0, 0.5], ["Mn", "1a", 0, 0, 0], ["Bi", "2d", "1/3", "2/3", 0.5]], "relaxed_in": "r²SCAN", "starting_structure": "a calculated one from the Open Quantum Materials Database"}, "values": {"filled_shells": {"Hf 5d": {"electrons_per_atom": 3.1, "centre_eV": -1.78, "lower_mark_eV": -5.2, "upper_mark_eV": -0.4}, "Zr 4d": {"electrons_per_atom": 3.2, "centre_eV": -1.74, "lower_mark_eV": -4.0, "upper_mark_eV": -0.4}, "Mn 3d": {"electrons_per_atom": 5.7, "centre_eV": -2.53, "lower_mark_eV": -3.3, "upper_mark_eV": -0.8}, "Bi 6s": {"electrons_per_atom": 1.6, "centre_eV": -11.96, "lower_mark_eV": -12.6, "upper_mark_eV": -9.5}, "Bi 6p": {"electrons_per_atom": 3.6, "centre_eV": -3.73, "lower_mark_eV": -5.5, "upper_mark_eV": -1.5}}, "states_at_the_fermi_level_per_eV_per_atom": 0.47, "mean_states_per_eV_per_atom_in_ranges_from_the_fermi_level": {"−1.5 to 0 eV": 0.91, "−0.3 to 0 eV": 0.64, "0 to 0.3 eV": 0.66, "0 to 1.5 eV": 0.81}, "shares_at_the_fermi_level_percent": {"Zr 4d": 43, "Hf 5d": 36, "Mn 3d": 11, "Bi 6p": 2, "the rest": 7}, "states_at_the_fermi_level_per_eV_per_atom_of_its_element": {"Hf 5d": 0.5, "Zr 4d": 0.61, "Mn 3d": 0.47, "Bi 6s": 0.003, "Bi 6p": 0.05}}, "ground_state": {"method": "r²SCAN", "program": "our DFT code", "energy_above_hull_meV_per_atom": 88, "magnetic_order": "antiferromagnetic"}, "notes_on_the_results": {"notes": ["Within 1.5 eV of the Fermi level the density of states, per eV and atom and averaged over about 0.1 eV, is highest (1.32) at the lower end of that range. Within 1.5 eV of the Fermi level it is lowest (0.47) at the Fermi level.", "The remaining notes are on the crystal's structure and ground state.", "The crystal lies 88 meV per atom above another structure of this formula, one from OQMD in space group P-62m too but with its atoms arranged differently.", "In its magnetic order, a distortion shifts atoms by up to 0.01 Å, which is averaged out in the structure that is given."]}, "run_times": {"this_property": ["Our DFT code, r²SCAN single point with density of states (18 atoms, 150 k-points, 810-point k-mesh for the density of states, spin-polarised): 4.3 min on 16 vCPUs (Intel Xeon)."]}}